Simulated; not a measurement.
{"formula": "MgNiFe4O8", "space_group": "R3m", "property": "dielectric response", "method": {"name": "r²SCAN+U (U = 2.4 eV on Ni and 2.5 eV on Fe) finite displacements for the vibrations and the Born charges, by forces and Berry phases, and HSE06 perturbation theory for the electronic permittivity, at 0 K, in its magnetic order", "program": "dft", "known_error": "In our tests of this method on magnetic insulators in which HSE06 gave a value, most of them with a U, the electronic permittivity was typically 5% from the measured one (12 crystals, whose mean errors reached 10%), and the static one typically 7% (15, many measured at room temperature, whose mean errors reached 21%)."}, "notes": ["Perturbation theory here doesn't take r²SCAN with spin, so the electronic permittivity is HSE06's, on the same structure.", "The indices and the reflectance, at normal incidence, hold well below the gap and above the vibrations, and the polarisability is by Clausius and Mossotti's relation. A single permittivity is a mean over directions, and the single index and the reflectance follow from the mean electronic permittivity. The principal indices are listed lowest first, and the birefringence is their spread.", "Tensors have x along a and y in the plane of a and b, and a Born tensor is that of the atom at its site's listed position, with a row for each direction of the field. An element's sites are numbered in the structure's order.", "The listed frequencies are harmonic, at Γ and transverse, with each degenerate set given once. Stability away from Γ wasn't calculated.", "The static permittivity is for a cell that keeps its shape, so it leaves out any part from a piezoelectric strain.", "The remaining notes are on the crystal's structure and ground state.", "In our tests on oxides, the gap in r²SCAN with a U missed measured ones by 0.5 eV on average, and was about as often too wide as too narrow.", "r²SCAN+U can choose the wrong magnetic order, or give one to a crystal that really has none."], "caution": "The crystal's structure or ground state is in some doubt; see the notes after the results.", "values": {"static_permittivity": 13.6, "electronic_permittivity": 4.77, "ionic_permittivity": 8.84, "refractive_index": 2.18, "principal_refractive_indices": [2.133, 2.209, 2.209], "birefringence": 0.076, "reflectance_below_the_gap": 0.138, "electronic_polarisability_Å3_per_formula_unit": 19.8, "static_permittivity_tensor": [[14.9, 0, 0], [0, 14.9, 0], [0, 0, 11.1]], "electronic_permittivity_tensor": [[4.88, 0, 0], [0, 4.88, 0], [0, 0, 4.55]], "born_charges_e": [{"site": "Mg", "mean": 2.28, "tensor": [[2.22, 0, 0], [0, 2.22, 0], [0, 0, 2.39]]}, {"site": "Ni", "mean": 1.79, "tensor": [[1.52, 0, 0], [0, 1.52, 0], [0, 0, 2.33]]}, {"site": "Fe1", "mean": 3.25, "tensor": [[3.23, 0, 0], [0, 3.23, 0], [0, 0, 3.3]]}, {"site": "Fe2", "mean": 3.48, "tensor": [[4.03, -0.38, -0.48], [-0.38, 3.59, 0.27], [-0.33, 0.19, 2.82]]}, {"site": "O1", "mean": -2.11, "tensor": [[-2.2, 0, 0], [0, -2.2, 0], [0, 0, -1.94]]}, {"site": "O2", "mean": -2.47, "tensor": [[-2.19, 0, 0], [0, -2.19, 0], [0, 0, -3.03]]}, {"site": "O3", "mean": -2.34, "tensor": [[-2.7, 0.27, 0.52], [0.27, -2.38, -0.3], [0.35, -0.2, -1.93]]}, {"site": "O4", "mean": -2.06, "tensor": [[-2.03, -0.17, 0.12], [-0.17, -2.23, -0.07], [0.05, -0.03, -1.91]]}], "infrared_active_frequencies_cm-1": [143, 189, 197, 219, 248, 254, 317, 334, 343, 352, 371, 381, 398, 404, 476, 480, 496, 531, 554, 584, 610, 651, 681], "permittivity_that_each_adds": [0.12, 0.48, 0.12, 0.02, 0.04, 0.11, 0.3, 3.22, 1.51, 1.02, 0.04, 0.37, 0.09, 0.02, 0.04, 0.0, 0.03, 0.39, 0.78, 0.1, 0.04, 0.01, 0.0], "other_optical_frequencies_cm-1": [133, 323, 389], "highest_polar_longitudinal_frequency_cm-1": 691}, "structure": {"cell": {"a": 5.962, "c": 14.508}, "sites": [["Mg", "3a", 0, 0, 0], ["Ni", "3a", 0, 0, 0.376], ["Fe", "3a", 0, 0, 0.7546], ["Fe", "9b", 0.1641, 0.8359, 0.2114], ["O", "3a", 0, 0, 0.1354], ["O", "3a", 0, 0, 0.6218], ["O", "9b", 0.1596, 0.8404, 0.4646], ["O", "9b", 0.178, 0.822, 0.9545]], "relaxed_in": "r²SCAN+U (U = 2.4 eV on Ni and 2.5 eV on Fe)", "starting_structure": "a calculated one from the Materials Project"}, "ground_state": {"method": "r²SCAN+U", "program": "dft", "energy_above_hull_meV_per_atom": 32, "magnetic_order": "ferrimagnetic"}, "notes_on_the_results": {"notes": ["Of the 8.84 that the ions add to the mean permittivity, 3.22 comes from the vibration at 334 cm⁻¹ (kinetic energy 85% O and 12% Fe), 1.51 from that at 343 cm⁻¹ (88% O and 11% Fe) and 1.02 from that at 352 cm⁻¹ (47% O and 38% Ni). The lowest vibration that adds 0.1 or more is at 143 cm⁻¹ (65% Fe and 25% Ni), and adds 0.12. The polar vibrations' mean frequency, weighted by what each adds and taken over inverse squares, is 320 cm⁻¹.", "The lowest optical vibration's kinetic energy is 92% Fe, and the highest one's 100% O.", "For comparison, the crystal was relaxed again and calculated wholly in PBEsol, with a U of 3.5 eV on Fe and 6.2 eV on Ni. Its volume there is 0.2% smaller. Its gap on the k-mesh is then 1.06 eV. That gives a mean electronic permittivity of 6.04 and a static one of 16.1, with the lowest vibration at 122 cm⁻¹. That relaxation, and any run in PBEsol with phonons or Berry phases, count in this record's times, but not in its values.", "The remaining notes are on the crystal's structure and ground state.", "Another structure of this formula, one from the Materials Project in space group C2/m, lies 32 meV per atom below the crystal."]}, "run_times": {"this_property": ["r²SCAN+U finite-difference Γ-point phonons with their ground state (14 atoms, 5×5×5 k-mesh, spin-polarised): 5.6 min on 16 vCPUs (Intel Xeon).", "r²SCAN+U single point with Berry-phase polarisation, 17 runs (14 atoms, 5×5×5 k-mesh, spin-polarised): 22 to 43 s each on 4 vCPUs (Intel Xeon), summing to 11 min.", "r²SCAN+U single point with Berry-phase polarisation, 6 runs (14 atoms, 5×5×5 k-mesh, spin-polarised): 14 to 32 s each on 16 vCPUs (Intel Xeon), summing to 2.1 min.", "HSE06 single point (14 atoms, 3×3×3 k-mesh, spin-polarised): 24 s on 16 vCPUs (Intel Xeon).", "HSE06 DFPT permittivity and Born charges with their ground state (14 atoms, 3×3×3 k-mesh, further k-points of its own for the field's response, spin-polarised): 4.4 min on 16 vCPUs (Intel Xeon).", "PBEsol+U single point, 2 runs (14 atoms, spin-polarised): 11 s (4×4×4 k-mesh) and 27 s (7×7×7 k-mesh) on 4 vCPUs (Intel Xeon).", "PBEsol+U relaxation (14 atoms, 4×4×4 k-mesh, spin-polarised, 6 steps): 20 s on 4 vCPUs (Intel Xeon).", "PBEsol+U single point with band energies (14 atoms, 7×7×7 k-mesh, bands at 61 k-points, spin-polarised): 24 s on 16 vCPUs (Intel Xeon).", "PBEsol+U single point with band energies (14 atoms, 7×7×7 k-mesh, bands at 19 k-points, spin-polarised): 58 s on 4 vCPUs (Intel Xeon).", "PBEsol+U DFPT Γ-point phonons, permittivity and Born charges with their ground state (14 atoms, 5×5×5 k-mesh, further k-points of its own for the field's response, spin-polarised): 1.8 min on 16 vCPUs (Intel Xeon).", "Together these used 4.8 vCPU-hours."]}}